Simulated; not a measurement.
{"formula": "Co2Ga2Sn", "space_group": "P-3m1", "property": "magnetocrystalline anisotropy and orbital moments", "method": {"name": "r²SCAN with spin–orbit coupling, in the projected form, by second variation, summed by tetrahedra", "program": "dft", "known_error": "On 20 ferromagnetic metals in our tests, given their measured structures and orders, it had the measured easy direction for 16 and the anisotropy constant within a factor of two for 10, but another order can reverse its sign. r²SCAN has no unique form for spins that can tilt. On 60 random magnets with small cells, in the DFT code but with smearing, older PAW data and coarser k-meshes, the spin–orbit part in its multicollinear form, which we trust less, differed from the projected form's by a median of 21%, and had the other sign for 6. In the projected form, second variation came within 10% of self-consistent runs for 56 of the 58 of those that had both."}, "notes": ["The anisotropy is for 0 K, and includes the dipolar energy. We haven't tested the orbital moments against measurements.", "The remaining notes are on the crystal's structure and ground state.", "r²SCAN puts the magnetic metals Cr, Fe and Co too low in energy beside many of their compounds, so one that has been made can seem unstable, most of all where that element is among its competing phases. r²SCAN puts grey tin, the reference for Sn, about 0.1 eV per atom too far below white tin, the metal (against the real difference in Mehl et al., arXiv:2010.07168). So a metal's formation energy can be about 0.1 eV too high for each Sn atom, as our fit to measured intermetallics also finds, with a wide scatter. That changes its energy above the hull only where elemental Sn is a competing phase.", "r²SCAN can give a metal moments that are too large, or that the real one lacks, and can choose the wrong order."], "caution": "The crystal's structure or ground state is in some doubt; see the notes after the results.", "structure": {"cell": {"a": 4.2, "c": 4.875}, "sites": [["Co", "2d", "1/3", "2/3", 0.143], ["Ga", "2d", "1/3", "2/3", 0.6332], ["Sn", "1a", 0, 0, 0]], "relaxed_in": "r²SCAN", "starting_structure": "a guess, made by putting other elements into a known structure and scaling its cell"}, "values": {"anisotropy_constant_MJ_per_m3": 0.33, "anisotropy_energy_meV_per_magnetic_atom": 0.077, "easy_axis": "[0.50 1 −0.47]", "hard_axis": "a", "direction_is_clear_of_the_k_point_error": true, "orbital_moments_μB": {"spins along [0.50 1 −0.47]": {"Co": 0.051}, "spins along [0.42 0.84 1]": {"Co": 0.045}}}, "ground_state": {"method": "r²SCAN", "program": "dft", "energy_above_hull_meV_per_atom": 126, "magnetic_order": "antiferromagnetic"}, "notes_on_the_results": {"notes": ["In the calculated order, spins are opposed in 2/3 of the Co–Co pairs at 2.80 Å. The real crystal's pattern can be another.", "Spin–orbit coupling is added to the collinear state by second variation. In r²SCAN the spin moments within atomic spheres are Co ±0.67 μB.", "The easiest direction is [0.50 1 −0.47]. Spins along [0.42 0.84 1] cost 0.077 meV per magnetic atom more, and along a, the hardest, 0.099. The barrier between the first two is K = 0.333 MJ/m³, to within about 0.016 from the k-points and how they are summed. The order has less symmetry than the crystal, and this is for the domain whose spins are reversed by the shortest step along [110] and kept by that along a.", "In meV per magnetic atom, the energy along [0.42 0.84 1] less that along [0.50 1 −0.47] is made of +0.080 from spin–orbit coupling in second variation with smearing, −0.004 from removing the smearing and +0.001 from the dipolar fields between the atoms (without a sample's shape). Half the change in each element's spin–orbit energy is Co +0.045, Ga +0.010, Sn +0.024. That splits what two elements cause together equally between them, and would add up to the first part if second order were exact.", "Orbital moments are means over a site's atoms, projected on orthogonalised (Löwdin) atomic orbitals, in second variation, and positive where parallel to the atom's spin.", "The dipolar part is summed over the spin density of the run without spin–orbit coupling. It leaves out each atom's field on itself, taking an atom to be all the points that lie nearest to it.", "In its projected form, r²SCAN sees the spin density only along the direction that is being tested, so a tilt of the spins away from that direction has no exchange field.", "The finest k-mesh has 2,520 points. The directions' energies are summed on it by tetrahedra, which have no smearing but converge more slowly with the k-mesh. The density, the spin and orbital moments and the elements' shares have a Gaussian smearing of 0.1 eV. The PAW data and the cutoff, of 561 eV, are the defaults of the DFT code.", "The remaining notes are on the crystal's structure and ground state.", "In its magnetic order, a distortion strains the crystal by up to 0.4% and shifts atoms by up to 0.01 Å, which is averaged out in the structure that is given."]}, "run_times": {"this_property": ["r²SCAN single point (10 atoms, 315 k-points, spin-polarised): 26 s on 8 vCPUs (Intel Xeon).", "NumPy and SciPy, dipolar sum over the spin density: 5 s on 8 vCPUs (Intel Xeon).", "r²SCAN single point with force-theorem magnetic anisotropy, continued from the converged state (10 atoms, 315 k-points, 2,520-point k-mesh for the non-self-consistent bands, spin-polarised): 5.9 min on 8 vCPUs (Intel Xeon).", "Together these used 51 vCPU-minutes."]}}